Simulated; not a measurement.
{"formula": "C", "space_group": "Fd-3m", "property": "the optical frequencies, with the atoms that move in each", "method": {"name": "lattice dynamics at Γ, starting from the crystal as relaxed in HSE06", "program": "our DFT code", "run_in": "HSE06", "as_run": ["Our DFT code calculated the vibrations at Γ by perturbation theory in HSE06, for the relaxed crystal."], "in_general": "The harmonic frequencies at the zone centre of the primitive cell are calculated in the ground state's own method and magnetic order, for a metal or an insulator. They leave out the longitudinal shift, anharmonicity and the rest of the zone, so they can't show that a crystal is stable. Against 15 or more crystals' measurements, r²SCAN's and HSE06's highest frequency was typically 2 or 3% off, more if soft. Our DFT code gives the force constants, or VASP the forces on displaced atoms, from which our own scripts take them. The scripts impose the crystal's symmetry and the acoustic sum rule, and find the modes."}, "notes": ["Our DFT code calculated the vibrations at Γ by perturbation theory in HSE06, for the relaxed crystal."], "values": {"lowest_optical_vibration_at_Γ_in_cm⁻¹": 1372, "highest_vibration_at_Γ_without_the_longitudinal_shift_in_cm⁻¹": 1372}, "structure": {"origin_choice": 2, "cell": {"a": 3.546}, "sites": [["C", "8a", 0.125, 0.125, 0.125]], "relaxed_in": "HSE06", "starting_structure": "a measured one from the Crystallography Open Database"}, "notes_on_the_results": {"notes": ["Optical vibrations at Γ in cm⁻¹: 1372 (×3).", "The root mean square of all the frequencies at Γ, with the three acoustic ones as zero, is 970 cm⁻¹."]}, "run_times": {"this_calculation": ["Our DFT code, HSE06 DFPT Γ-point phonons with their ground state (2 atoms, 9×9×9 k-mesh): 12 s on 16 vCPUs (Intel Xeon)."]}}